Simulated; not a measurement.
{"formula": "Ba2PdAg3Sb4", "space_group": "P-4m2", "property": "optical response and colour of a metal", "method": {"name": "r²SCAN+rVV10", "program": "dft", "known_error": "In our tests on 21 metals, its reflectance near 633 nm missed the measured one by 4 percentage points in the median, but by 19 to 28 in copper, TiN and AuAl₂, and in an earlier test by 38 in VN."}, "notes": ["The spectrum is that of independent particles, without local fields or spin–orbit coupling. The free electrons' damping isn't calculated, but taken as 0.1 eV. The transitions between bands are smeared by 0.1 eV, and their lifetimes, which would smooth peaks and dips, are left out.", "A reflectance is a flat surface's at normal incidence, and the colour is that of its mirror reflection in daylight. They and ε are means over polarisations. The film is free-standing and has that mean ε, and the sunlight is AM1.5G. The sphere is far smaller than the wavelength, and a value for a range is a mean over photon energy. The dip is the lowest clear local minimum from 390 to 750 nm, and its place is only rough.", "r²SCAN+rVV10 puts the filled d bands of Ag too high, so any transitions from them begin too low, in a true metal by some tenths of an eV.", "The lowest plasmon is taken as the first energy at which ε₁ rises through zero with an ε₂ under 2, or under 5 if that zero is sharp. The strongest peak of energy loss can lie far higher. Over 8 eV ε₁ often grazes zero, so the plasmon can be many eV wide, and another zero could have counted. Its energy hasn't been tested against measurement."], "structure": {"cell": {"a": 4.827, "c": 11.224}, "sites": [["Ba", "2g", 0, 0.5, 0.2398], ["Pd", "1a", 0, 0, 0], ["Ag", "1b", 0.5, 0.5, 0], ["Ag", "2g", 0, 0.5, 0.6354], ["Sb", "1c", 0.5, 0.5, 0.5], ["Sb", "1d", 0, 0, 0.5], ["Sb", "2g", 0, 0.5, 0.8788]], "relaxed_in": "r²SCAN+rVV10", "starting_structure": "a calculated one from the Alexandria database"}, "values": {"unscreened_plasma_energy_of_free_electrons_eV": 4.15, "least_unscreened_plasma_energy_over_polarisations_eV": 2.57, "polarisation_of_plasmon_and_onset": "across c", "lowest_plasmon_eV": 11.53, "interband_onset_eV": null, "reflectance_percent": {"450 nm": 42, "550 nm": 38, "633 nm": 32, "650 nm": 34}, "permittivity_at_633_nm": {"ε1": 4.0, "ε2": 5.9}, "dip_in_reflectance": {"wavelength_nm": 630, "reflectance_percent": 32}, "interband_ε2": {"0.5 eV": 76, "0.75 eV": 41, "1 eV": 14, "1.25 eV": 6.3, "1.5 eV": 5.4, "2 eV": 6.2, "3 eV": 12, "5 eV": 7.2}, "colour_CIELAB": {"L*": 67, "a*": -1, "b*": -7, "C*": 7}, "sunlight_absorbed_by_an_opaque_piece_percent": 46, "daylight_through_a_10_nm_film_percent": 42, "width_of_hyperbolic_range_eV": 0.0, "absorption_of_a_small_sphere_in_water_um2_per_um3": {"400 to 700 nm": 19, "700 to 1350 nm": 11}, "mean_interband_ε2_from_800_to_2500_nm": 25}, "ground_state": {"method": "r²SCAN+rVV10", "program": "dft", "energy_above_hull_meV_per_atom": 60, "magnetic_order": "none"}, "notes_on_the_results": {"notes": ["The free electrons' plasma energy is 4.15 eV (4.7 across c and 2.6 along c). The plasmon is given for light polarised across c, where the crystal conducts best. That polarisation's ε₁ first rises through zero at 1.94 eV, but with an ε₂ of 5.6 that is too damped to count as a plasmon. The lowest zero that is sharp, or has little loss, is the plasmon at 11.53 eV.", "Up to 8 eV, the mean ε₂ of the transitions between bands has a local peak of 13 at 2.8 eV. For light polarised across c, the ε₂ of the transitions between bands is already over 1 at 0.3 eV, the lowest energy that is looked at, so no onset is given. A clear window, in which it stays under 1 just above the plasmon, is looked for only where the plasmon lies under 5 eV.", "Between 0.5 and 5 eV, a small sphere of it in water absorbs with its most prominent peak at 1.82 eV, where its cross-section for each volume is 26 μm² per μm³ and ε is −2.9 + 5.4i for the polarisation that absorbs most. By 5 eV that cross-section has risen further, to 61. The sphere's plasmon needs ε₁ near −3.5 and a small ε₂.", "From 4.07 eV to 5.27 eV, ε₁ is negative for one polarisation and positive for another, and that is the widest of several such stretches. But to count as hyperbolic it has to be larger in size than ε₂ in both, and no such range is 0.05 eV wide. Within that stretch it comes nearest at 4.40 eV, where ε is −1.4 + 7.0i across c and 2.5 + 8.2i along c."]}, "run_times": {"this_property": ["r²SCAN+rVV10 single point with independent-particle optics (10 atoms, 256 k-points, 128-point k-mesh for the optics, 166 bands, k·p interpolation between the k-points): 4.1 min on 4 vCPUs (AMD EPYC)."]}}